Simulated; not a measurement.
{"material": "amorphous SiO₂/largely crystalline HfO₂ with an oxide layer of 75% Be and 25% In", "family": "dipole layers between amorphous silica and largely crystalline hafnia", "design": {"dopant": "In", "codopant": "Be", "share": 75}, "added_cations_1e14_per_cm2": {"Be": 5.44, "In": 1.81}, "method": "Learned potentials made this structure. NEP89 quenched the two films, and PET-MAD relaxed them, and then, with every mass set to 25 u, melted the middle of the stack at 5000 K, held it at 3200 K for 4.5 ps, cooled it to 1400 K in 9 ps and then to 100 K, and relaxed it. r²SCAN at 500 eV (PAW, Γ point, dipole correction) then relaxed it for up to 12 steps, towards 0.12 eV/Å. Atoms tagged 0 stayed where the potentials put them, and those tagged 2 moved as one body. The undoped stacks' and crystalline oxides' values were calculated beforehand in the DFT code, with the same PAW files. A threshold shift is the vacuum step of a blank, which is the same stack with a layer of HfO₂, less this stack's.", "check_against_measurements": "This method missed its check: for six elements, differences between mean shifts were 0.32 V off, where 0.25 was allowed and predicting no change gives 0.44. That supports a large change's direction, and not its size. The other quantities are unchecked. No measured shift was compared for Be. No measured shift was compared for In.", "limits": "There is no silicon channel, gate metal or fixed charge, and the layer was put at the interface by hand. The potentials have no explicit long-range electrostatics. PET-MAD's energies favour large dipoles more than r²SCAN's do, so it probably exaggerates differences between layers. The slab's free faces can set its gap. The melt's height is fixed by an assumed volume for each oxide, which the added thickness mostly repeats.", "note": "This is one small glass. Its step scatters from glass to glass by 0.6 to 1.2 V, depending on the layer, so only the mean of many is a prediction. A state's shares are as the DFT code divides it among the atoms, and another division would give other shares.", "zero_of_the_shifts": "The blank only adds HfO₂ to HfO₂, which should shift nothing, yet its vacuum step lies 0.26 ± 0.05 V from that of the stack with no layer, for an unknown cause. So the zero of these shifts is unsure by about that much, and those from the blank were mostly more negative than the measured ones.", "threshold_shift_of_all_cells_V": {"mean": 0.143, "standard_error": 0.076, "cells": 128, "mean_from_the_stack_with_no_layer": 0.407}, "r2SCAN": {"vacuum_step_hafnia_less_silica_eV": -2.081, "slab_gap_eV": 3.236, "highest_filled_state_shares": {"Si": 0.04, "O": 0.93, "Hf": 0.0, "In": 0.0, "Be": 0.03}, "lowest_empty_state_shares": {"Si": 0.0, "O": 0.48, "Hf": 0.21, "In": 0.3, "Be": 0.0}, "threshold_shift_V": -0.223, "largest_force_left_eV_per_angstrom": 0.365, "dopants": {"Be": {"effective_coordination_number": 3.11, "oxygen_bond_angstrom": 1.559, "share_of_its_oxygens_on_Si": 0.68, "share_of_its_oxygens_on_Hf": 0.53}, "In": {"effective_coordination_number": 4.61, "oxygen_bond_angstrom": 2.129, "share_of_its_oxygens_on_Si": 0.5, "share_of_its_oxygens_on_Hf": 0.6}}, "Si_O_Si_bridges": 38, "oxygens_on_one_Si": 20, "O_O_bonds": 0}, "structure_from_the_learned_potentials": {"cell_angstrom": [10.5, 10.5, 28.0], "elements": "Si O Si Si Si O O Si O O Si O O O O O Si O Si O O O O Si O Si Si O O O O Si O O O Si Si Si O O O Si Si Si Si O Si O O O O O O Si O O Si O O O O O O O O O Si O O Si O O Hf Hf O O O O Hf O Hf O O O O O O O Hf O O O O Hf Hf O O O Hf Hf O O Hf Hf O O O Hf O O O O O O O Hf Hf O Hf O O O O O O O O Hf O Hf O Hf Hf O O Hf O Hf O Hf O Hf Hf O In O Be O Be Be O Be Be O In Be O O O O O", "tags": "00010100000110000111010101100011010000111011011010101100001101001110101121222121112211121121222212212221221122112221221111221112121121122122111111111111111111111", "positions_angstrom": [[4.517, 4.554, 6.234], [3.075, 4.313, 6.928], [4.161, 9.939, 6.251], [7.488, 7.562, 12.246], [8.043, 7.101, 6.317], [4.114, 0.589, 10.329], [4.951, 3.144, 5.578], [3.866, 0.668, 8.732], [1.1, 3.578, 8.594], [8.564, 9.489, 8.683], [5.426, 1.963, 6.595], [9.099, 0.518, 10.678], [1.952, 2.66, 13.491], [9.339, 2.092, 8.322], [1.422, 2.11, 6.487], [8.844, 5.83, 5.72], [1.598, 0.598, 7.068], [5.52, 5.991, 9.647], [5.364, 0.307, 11.355], [7.958, 8.578, 11.093], [9.036, 8.365, 6.379], [3.488, 6.08, 15.576], [6.899, 2.22, 7.16], [9.869, 5.966, 13.369], [2.257, 0.732, 8.546], [5.127, 5.764, 11.205], [8.058, 9.952, 10.173], [7.51, 6.721, 7.815], [4.508, 1.939, 7.949], [8.569, 0.456, 6.426], [0.877, 5.724, 12.545], [2.197, 6.781, 12.196], [5.689, 4.797, 7.341], [0.162, 10.155, 17.254], [2.621, 10.382, 6.032], [6.006, 6.187, 8.113], [9.541, 4.578, 6.436], [8.461, 1.982, 6.941], [2.467, 7.447, 13.646], [3.523, 6.051, 11.584], [1.568, 7.88, 11.224], [9.264, 9.726, 7.216], [3.674, 4.554, 16.098], [3.284, 7.592, 15.017], [1.624, 3.633, 7.041], [8.533, 0.315, 14.187], [9.922, 0.407, 13.442], [5.227, 0.574, 5.78], [6.091, 6.781, 11.998], [0.638, 4.596, 6.177], [3.464, 0.808, 14.706], [5.017, 7.252, 7.393], [10.419, 9.614, 12.649], [6.415, 3.038, 12.181], [9.304, 4.631, 8.07], [4.519, 5.859, 5.243], [5.155, 7.275, 5.766], [0.322, 10.137, 7.26], [8.706, 6.449, 12.343], [5.252, 9.595, 12.374], [6.736, 7.377, 5.382], [9.662, 4.403, 13.834], [4.384, 8.617, 5.345], [4.37, 9.854, 7.891], [9.817, 6.97, 14.605], [9.998, 3.332, 10.565], [2.043, 1.602, 14.674], [8.979, 3.137, 5.919], [3.906, 3.443, 14.981], [10.008, 3.449, 8.955], [1.648, 1.9, 16.257], [0.653, 0.608, 14.59], [3.753, 2.937, 21.236], [1.788, 8.87, 18.069], [8.996, 1.526, 20.751], [3.755, 1.564, 22.711], [2.006, 4.054, 20.934], [3.587, 8.189, 19.088], [0.254, 2.94, 21.232], [7.046, 2.8, 19.094], [2.106, 5.655, 18.817], [1.622, 6.945, 17.566], [5.501, 1.526, 20.75], [3.751, 6.824, 22.682], [2.834, 0.144, 17.954], [0.117, 8.451, 19.147], [8.025, 0.471, 18.404], [2.008, 9.311, 20.922], [5.502, 4.194, 18.704], [8.8, 4.156, 17.427], [7.253, 4.385, 22.755], [0.238, 5.135, 19.199], [3.75, 4.382, 22.757], [0.256, 8.194, 21.203], [5.501, 5.532, 22.32], [9.002, 4.052, 20.94], [7.344, 8.236, 19.135], [3.759, 9.62, 22.741], [9.006, 0.27, 22.328], [8.966, 9.207, 18.094], [5.501, 4.052, 20.945], [0.255, 4.385, 22.749], [7.256, 8.191, 21.207], [4.279, 10.057, 16.242], [0.252, 6.824, 22.674], [5.499, 6.779, 20.728], [3.903, 2.858, 19.15], [8.954, 5.794, 18.712], [5.51, 9.309, 20.926], [2.005, 6.784, 20.724], [5.996, 10.498, 14.927], [4.644, 8.444, 14.786], [7.25, 1.566, 22.712], [0.257, 9.622, 22.741], [0.255, 1.566, 22.702], [9.011, 2.266, 18.254], [3.757, 8.192, 21.204], [7.25, 6.825, 22.683], [8.071, 7.395, 15.523], [4.78, 1.482, 16.913], [5.238, 4.562, 16.72], [6.962, 2.423, 16.14], [8.997, 6.781, 20.725], [7.26, 9.621, 22.746], [6.901, 5.586, 18.85], [4.208, 5.704, 18.849], [2.598, 4.174, 17.277], [2.005, 5.532, 22.313], [6.17, 7.084, 16.669], [7.25, 2.938, 21.238], [9.057, 7.183, 17.33], [5.415, 2.058, 14.916], [9.003, 5.532, 22.315], [9.546, 1.976, 16.342], [0.411, 2.404, 18.933], [5.508, 0.27, 22.33], [2.009, 1.528, 20.749], [8.374, 3.523, 15.391], [9.006, 9.309, 20.923], [2.009, 0.27, 22.327], [8.076, 9.279, 16.239], [2.285, 2.046, 18.179], [5.52, 7.487, 18.558], [2.669, 8.683, 16.114], [5.941, 0.848, 18.632], [7.636, 2.758, 11.261], [8.953, 1.947, 11.233], [5.44, 4.253, 11.685], [0.678, 8.937, 11.666], [6.239, 5.638, 16.235], [9.831, 1.808, 12.636], [7.562, 10.289, 15.173], [5.685, 9.182, 13.783], [5.464, 1.674, 12.35], [0.502, 3.473, 12.387], [0.21, 0.884, 16.197], [7.2, 8.216, 13.75], [6.791, 3.221, 13.793], [7.497, 5.385, 15.411], [6.562, 0.095, 10.265], [5.427, 9.478, 17.781]]}, "structure_after_r2SCAN": {"cell_angstrom": [10.5, 10.5, 28.0], "elements": "Si O Si Si Si O O Si O O Si O O O O O Si O Si O O O O Si O Si Si O O O O Si O O O Si Si Si O O O Si Si Si Si O Si O O O O O O Si O O Si O O O O O O O O O Si O O Si O O Hf Hf O O O O Hf O Hf O O O O O O O Hf O O O O Hf Hf O O O Hf Hf O O Hf Hf O O O Hf O O O O O O O Hf Hf O Hf O O O O O O O O Hf O Hf O Hf Hf O O Hf O Hf O Hf O Hf Hf O In O Be O Be Be O Be Be O In Be O O O O O", "tags": "00010100000110000111010101100011010000111011011010101100001101001110101121222121112211121121222212212221221122112221221111221112121121122122111111111111111111111", "positions_angstrom": [[4.517, 4.554, 6.234], [3.075, 4.313, 6.928], [4.161, 9.939, 6.251], [7.626, 7.557, 12.128], [8.043, 7.101, 6.317], [4.124, 0.606, 10.328], [4.951, 3.144, 5.578], [3.866, 0.668, 8.732], [1.1, 3.578, 8.594], [8.564, 9.489, 8.683], [5.426, 1.963, 6.595], [9.083, 0.589, 10.759], [2.259, 2.644, 13.143], [9.339, 2.092, 8.322], [1.422, 2.11, 6.487], [8.844, 5.83, 5.72], [1.598, 0.598, 7.068], [5.598, 6.034, 9.64], [5.45, 0.343, 11.259], [7.985, 8.63, 11.015], [9.036, 8.365, 6.379], [3.731, 6.157, 15.207], [6.899, 2.22, 7.16], [10.13, 6.1, 13.1], [2.257, 0.732, 8.546], [5.248, 5.767, 11.176], [8.098, 10.019, 10.151], [7.51, 6.721, 7.815], [4.508, 1.939, 7.949], [8.569, 0.456, 6.426], [1.076, 5.895, 12.235], [2.395, 6.924, 11.966], [5.689, 4.797, 7.341], [0.509, 10.264, 16.983], [2.621, 10.382, 6.032], [6.006, 6.187, 8.113], [9.541, 4.578, 6.436], [8.461, 1.982, 6.941], [2.634, 7.654, 13.396], [3.678, 6.058, 11.52], [1.969, 8.004, 10.878], [9.264, 9.726, 7.216], [3.99, 4.648, 15.745], [3.511, 7.699, 14.74], [1.624, 3.633, 7.041], [8.977, -0.081, 13.772], [10.276, 0.494, 13.104], [5.227, 0.574, 5.78], [6.247, 6.722, 11.994], [0.638, 4.596, 6.177], [3.786, 0.851, 14.437], [5.017, 7.252, 7.393], [11.162, 10.178, 12.05], [6.555, 3.086, 11.984], [9.304, 4.631, 8.07], [4.519, 5.859, 5.243], [5.155, 7.275, 5.766], [0.322, 10.137, 7.26], [8.876, 6.487, 12.15], [5.391, 9.611, 12.243], [6.736, 7.377, 5.382], [10.004, 4.556, 13.637], [4.384, 8.617, 5.345], [4.37, 9.854, 7.891], [10.143, 7.154, 14.29], [10.064, 3.346, 10.554], [2.358, 1.63, 14.369], [8.979, 3.137, 5.919], [4.206, 3.514, 14.649], [10.008, 3.449, 8.955], [1.979, 1.99, 15.939], [0.967, 0.651, 14.323], [4.147, 3.052, 20.911], [2.149, 8.952, 17.805], [9.39, 1.641, 20.425], [4.149, 1.679, 22.385], [2.4, 4.17, 20.608], [3.972, 8.299, 18.767], [0.648, 3.055, 20.906], [7.44, 2.914, 18.774], [2.496, 5.713, 18.523], [1.999, 7.018, 17.304], [5.896, 1.641, 20.425], [4.145, 6.939, 22.356], [3.181, 0.227, 17.638], [0.481, 8.527, 18.846], [8.407, 0.572, 18.119], [2.402, 9.426, 20.597], [5.887, 4.296, 18.348], [9.2, 4.229, 17.116], [7.648, 4.5, 22.429], [0.628, 5.198, 18.92], [4.144, 4.497, 22.431], [0.65, 8.31, 20.877], [5.896, 5.648, 21.995], [9.396, 4.167, 20.614], [7.716, 8.347, 18.822], [4.153, 9.736, 22.415], [9.4, 0.385, 22.003], [9.33, 9.307, 17.8], [5.895, 4.167, 20.619], [0.65, 4.5, 22.424], [7.65, 8.306, 20.881], [4.567, 10.13, 15.988], [0.647, 6.939, 22.349], [5.893, 6.894, 20.403], [4.275, 2.994, 18.833], [9.349, 5.854, 18.409], [5.905, 9.424, 20.6], [2.4, 6.899, 20.399], [6.35, 10.567, 14.66], [4.904, 8.507, 14.583], [7.645, 1.682, 22.386], [0.652, 9.737, 22.415], [0.649, 1.681, 22.376], [9.413, 2.347, 17.919], [4.152, 8.307, 20.878], [7.645, 6.94, 22.357], [8.419, 7.477, 15.289], [5.062, 1.602, 16.635], [5.552, 4.678, 16.36], [7.285, 2.505, 15.891], [9.392, 6.896, 20.4], [7.654, 9.736, 22.42], [7.289, 5.676, 18.527], [4.598, 5.799, 18.531], [2.953, 4.26, 16.956], [2.399, 5.648, 21.988], [6.504, 7.163, 16.371], [7.645, 3.053, 20.912], [9.437, 7.258, 17.054], [5.717, 2.118, 14.667], [9.397, 5.647, 21.99], [9.865, 2.021, 15.994], [0.811, 2.498, 18.587], [5.902, 0.385, 22.004], [2.403, 1.643, 20.423], [8.695, 3.578, 15.076], [9.4, 9.424, 20.598], [2.403, 0.385, 22.001], [8.388, 9.361, 16.002], [2.684, 2.146, 17.834], [5.904, 7.597, 18.24], [2.927, 8.787, 15.848], [6.345, 0.982, 18.27], [7.707, 2.852, 10.976], [9.02, 2.068, 11.192], [5.495, 4.237, 11.586], [1.354, 9.268, 11.231], [6.565, 5.735, 15.885], [9.866, 2.022, 12.692], [7.924, 10.253, 14.81], [5.948, 9.231, 13.614], [5.651, 1.705, 12.244], [0.746, 3.532, 12.222], [0.545, 0.946, 15.894], [7.386, 8.24, 13.613], [7.078, 3.287, 13.544], [7.856, 5.464, 15.131], [6.599, 0.166, 10.126], [5.794, 9.598, 17.477]]}, "run_times": ["melt and quench of 2 cells with the learned potential PET-MAD, 64 runs (161 atoms): 4,097 to 6,039 s each on 4 vCPUs (AMD EPYC).", "r²SCAN relaxation, 128 runs (161 atoms): 120 to 942 s each on 16 vCPUs (AMD EPYC, Intel Xeon).", "HSE06 single point, 4 runs (161 atoms): 430 to 622 s each on 16 vCPUs (AMD EPYC)."]}